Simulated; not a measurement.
{"property": "hyperfine couplings of a paramagnetic defect, as ESR and ENDOR would see them", "host": "diamond", "formula": "C", "defect": "Pd on a site of C", "symbol": "Pd_C", "charge": 1, "spin_S": "1/2", "method": "Every coupling is calculated by DFT, and not measured, in the plane-wave PAW program VASP 6.6.1 (a patched build), with the tensors as in Szász, Hornos, Marsman and Gali (Phys. Rev. B 88, 075202). Each is under its method's name: the screened hybrid HSE06; DD-PBE0, an unscreened hybrid with a share of 1/ε∞ = 0.173 of exact exchange (with ε∞ from r²SCAN in our DFT code); the meta-GGA r²SCAN; or the GGA PBEsol. With less exact exchange a trapped carrier tends to spread further. The cell has 216 sites, on r²SCAN's lattice from our DFT code, with the Γ point alone, a cutoff of 400 eV and the PAW files C and Pd_sv_GW. The starting structure and the spin came from an earlier search over sites, shapes and spins, in r²SCAN and HSE06 in our DFT code. HSE06 relaxed it at that spin, aiming at forces under 0.05 eV/Å. Each method was then made self-consistent at that one structure and spin, from HSE06's orbitals. The contact term includes VASP's perturbative term for the core's polarisation at C and Pd, which VASP finds with a GGA's potential in every method. No quadrupole coupling is given for Pd, as the field gradient there depends too much on the PAW file or on spin–orbit coupling. The calculation is scalar-relativistic, with no spin–orbit coupling, and so has no g shift and no orbital term. It has no vibrations either. Nuclear spins, moments and abundances are from EasySpin's table, after Stone (IAEA INDC(NDS)-0658 and 0650).", "lab_check": "For transition-metal guests' own nuclei, the method missed its check against 28 measured couplings: HSE06's median error in a coupling's size was 39%, with 8 within 30%. DD-PBE0's was 39%, r²SCAN's 51% and PBEsol's 48%. Even the 16 d³ and d⁵ ions of V to Fe, which have little orbital moment, were all too small in size in HSE06, by 30 to 57%. The 5 d⁷ and d⁸ ions of Co, Ni and Cu, whose orbital term is left out, were all too large, by 15 to 216%. For nuclei other than transition-metal guests' own, the method passed its check against 73 measured couplings of 45 centres: HSE06's median error in a coupling's size was 7%, with 65 within 30%. DD-PBE0's was 7%, r²SCAN's 10% and PBEsol's 19%. HSE06's median error in 16 measured quadrupole couplings' sizes was 8%, and 58 of 71 centres had the point group of their source's model. Signs weren't checked, and many of the measured values were read from abstracts or from others' tables. Another 8 measured centres have no finished calculation.", "known_error": "In tests in HSE06 on a few centres, the largest coupling of the atom with the most spin changed by up to 7% in a cell twice as large (5 centres, in SiC, AlN, Si₃N₄ and HfO₂), by up to 3% with a higher cutoff and finer grids (9 centres), and by under 1% when relaxed further (10). In the first two of those tests, weaker couplings changed by up to 11% and 6%. All of those were at the Γ point. For five more centres in smaller cells of InGaZnO₄, In₂O₃ and ZnO, three of them at a mean-value point, the higher cutoff and finer grids changed none by over 4%. In narrower gaps the spin reaches further, and the errors are larger: for Se⁺ in Si, in PBEsol, 512 sites on a mesh changed the nearest Si's coupling by about 20%, and a weaker one by over a factor of two. Each PAW file was tested on a few small radicals or free ions, against all-electron X2C in PySCF in the same functional, with the coupling's operator by our own code. Each isotope below has VASP's error in a for the worst test with s-like spin, and for the worst with pure p or d spin, whose a comes from polarisation alone, where there was such a test. Those errors are percentages of the all-electron HSE06 value, and a positive one lies on the side away from zero. With p or d spin, much of r²SCAN's and PBEsol's difference from HSE06 in a is this error in the core's treatment, so b and the atoms' spins compare the functionals more fairly. The field gradients weren't tested in that way. Quadrupole couplings of B, Zn, Ga, Ge and In may be somewhat off. Searching 47 defects again, with three times the random moves, found a state that was over 0.1 eV lower at 5 of their 154 stable charges (3%), all in oxides.", "definitions": "Couplings are for H = S·A·I, with the state's whole spin S, and include the sign of the isotope's magnetic moment. The isotropic part a is the contact term. The axial part b is half of the dipolar principal value of largest size, so an axial tensor has a + 2b along its axis and a − b across it. At g = 2, 28.0 MHz splits a line by 1 mT. Vzz is the electric field gradient's principal value of largest size, and η is |Vxx − Vyy|/|Vzz|. In the methods other than HSE06, b and Vzz are from the principal values whose axes lie nearest to HSE06's. An atom's spin is the net spin, in electrons, of all the space that is nearer to it than to any other atom, so a vacancy's is shared among its neighbours. The parts by angular momentum are those within its PAW sphere, which misses much of a diffuse orbital and can take in some of a neighbour's. Places are in Å from the defect's middle. They and the axes are in the Cartesian frame of the primitive cell below. A small v is a vacancy.", "notes": ["Spin lies in the d shell of Pd. Except in high-spin d⁵ and octahedral d³, the missing orbital term can change its couplings by up to a factor of three, or even their sign.", "A list of an atom's neighbours stops at twelve, so more can lie within its range of lengths."], "structure_in_HSE06": {"in_words": "One Pd lies on a 4-fold site of C, with 12 C at 1.85 to 2.56 Å.", "atoms_as_element_x_y_z_spin": ["Pd 0.00 0.00 0.00 0.20", "C -1.12 1.12 -0.95 0.03", "C 0.95 1.12 1.12 0.03", "C -1.12 -0.95 1.12 0.03", "C 1.07 -1.07 -1.07 0.43"]}, "spin_on_all_atoms_by_element": {"HSE06": {"C": 0.8, "Pd": 0.2}, "DD-PBE0": {"C": 0.8, "Pd": 0.2}, "r²SCAN": {"C": 0.81, "Pd": 0.2}, "PBEsol": {"C": 0.8, "Pd": 0.2}}, "isotopes": {"¹⁰⁵Pd": {"I": "5/2", "γ/2π_MHz/T": -1.959, "Q_barn": 0.66, "natural_abundance_percent": 22.33, "tests_on_radicals": {"with pure d spin": {"all_electron_a_in_HSE06_MHz": 134, "VASP's_error_percent": {"HSE06": 2, "r²SCAN": 11, "PBEsol": 0}}}}, "¹³C": {"I": "1/2", "γ/2π_MHz/T": 10.708, "natural_abundance_percent": 1.07, "tests_on_radicals": {"with s-like spin": {"all_electron_a_in_HSE06_MHz": 288, "VASP's_error_percent": {"HSE06": 1, "r²SCAN": 9, "PBEsol": 5}}, "with pure p spin": {"all_electron_a_in_HSE06_MHz": 83.2, "VASP's_error_percent": {"HSE06": 5, "r²SCAN": 40, "PBEsol": 19}}, "VASP's_error_in_b_in_HSE06_percent": 3}}}, "about_the_shells": "No symmetry was imposed on the runs. The approximate point group has those of the crystal's operations that keep the nearby atoms within 0.07 Å (0.2 Å in a flexible network, if its bonds match), and the main spins and their couplings within 15%, in HSE06 or on a mesh if one was run. Spins and tensors are averaged over it, since the supercell and its k-point often have less symmetry than the defect. Where they split like nuclei by more than that, the group found is too low. A shell is the nuclei of one element that lie about as far from the defect's middle and whose principal values match within about 5% of the largest, by symmetry or by chance. Its values are their mean, and its place, neighbours and axis are those of one of them. Only the defect's own atoms, those with the most spin and the most strongly coupled are given, and none that lies nearly as close to the defect's image in the next cell. The values are for one frozen structure, whose spin can be gathered on fewer atoms than ESR finds. A real centre that hops or tunnels between like distortions shows their average, and one on another of the host's sites may differ.", "approximate_point_group": "C3v", "shells": [{"nucleus": "¹⁰⁵Pd", "count": 1, "role": "the defect's own", "place_Å": "0.00 0.00 0.00", "from_the_nearest_atom_with_the_most_spin_Å": 1.86, "neighbours": "12 C at 1.85 to 2.56 Å", "spin_on_each_atom": {"HSE06": 0.198, "DD-PBE0": 0.2, "r²SCAN": 0.195, "PBEsol": 0.202}, "spin_in_its_sphere_in_HSE06": {"s": 0.001, "p": 0.072, "d": 0.105, "f": 0.001}, "isotropic_a_MHz": {"HSE06": -11.3, "DD-PBE0": -12.5, "r²SCAN": -4.55, "PBEsol": -20.9}, "core's_part_of_a_in_HSE06_MHz": 6.22, "axial_b_MHz": {"HSE06": -49.9, "DD-PBE0": -48.8, "r²SCAN": -47.2, "PBEsol": -45.9}, "principal_values_in_HSE06_MHz": [-111, 38.6, 38.6], "axis_of_b_in_HSE06": "0.58 -0.58 -0.58"}, {"nucleus": "¹³C", "count": 1, "role": "the one with the most spin in HSE06", "place_Å": "1.07 -1.07 -1.07", "neighbours": "3 C at 1.49 Å and 1 Pd at 1.86 Å", "spin_on_each_atom": {"HSE06": 0.433, "DD-PBE0": 0.42, "r²SCAN": 0.431, "PBEsol": 0.374}, "spin_in_its_sphere_in_HSE06": {"s": 0.019, "p": 0.294}, "isotropic_a_MHz": {"HSE06": 67.7, "DD-PBE0": 58.8, "r²SCAN": 94.5, "PBEsol": 37.7}, "core's_part_of_a_in_HSE06_MHz": -67.4, "axial_b_MHz": {"HSE06": 55.2, "DD-PBE0": 53.7, "r²SCAN": 56.9, "PBEsol": 47.7}, "principal_values_in_HSE06_MHz": [178, 12.6, 12.6], "axis_of_b_in_HSE06": "0.58 -0.58 -0.58"}, {"nucleus": "¹³C", "count": 3, "place_Å": "0.83 -2.66 -2.65", "from_the_nearest_atom_with_the_most_spin_Å": 2.25, "neighbours": "4 C at 1.52 to 1.55 Å", "spin_on_each_atom": {"HSE06": 0.035, "DD-PBE0": 0.035, "r²SCAN": 0.035, "PBEsol": 0.035}, "spin_in_its_sphere_in_HSE06": {"s": 0.005, "p": 0.02}, "isotropic_a_MHz": {"HSE06": 37.6, "DD-PBE0": 36.8, "r²SCAN": 40.8, "PBEsol": 35.2}, "core's_part_of_a_in_HSE06_MHz": -3.61, "axial_b_MHz": {"HSE06": 4.29, "DD-PBE0": 4.25, "r²SCAN": 4.38, "PBEsol": 4.1}, "principal_values_in_HSE06_MHz": [46.2, 33.4, 33.2], "axis_of_b_in_HSE06": "-0.47 0.63 0.63"}, {"nucleus": "¹³C", "count": 3, "place_Å": "1.77 -1.77 0.04", "from_the_nearest_atom_with_the_most_spin_Å": 1.49, "neighbours": "4 C at 1.49 to 1.56 Å and 1 Pd at 2.51 Å", "spin_on_each_atom": {"HSE06": -0.001, "DD-PBE0": 0.001, "r²SCAN": -0.003, "PBEsol": 0.007}, "spin_in_its_sphere_in_HSE06": {"s": -0.003, "p": -0.012}, "isotropic_a_MHz": {"HSE06": -20.5, "DD-PBE0": -18.6, "r²SCAN": -19.9, "PBEsol": -13.3}, "core's_part_of_a_in_HSE06_MHz": 2.18, "axial_b_MHz": {"HSE06": 1.0, "DD-PBE0": 1.01, "r²SCAN": 0.99, "PBEsol": 1.08}, "principal_values_in_HSE06_MHz": [-22.3, -20.8, -18.5], "axis_of_b_in_HSE06": "-0.53 0.53 0.66"}, {"nucleus": "¹³C", "count": 3, "place_Å": "-0.06 -3.52 -3.52", "from_the_nearest_atom_with_the_most_spin_Å": 3.64, "neighbours": "4 C at 1.52 to 1.54 Å", "spin_on_each_atom": {"HSE06": 0.009, "DD-PBE0": 0.009, "r²SCAN": 0.01, "PBEsol": 0.01}, "spin_in_its_sphere_in_HSE06": {"s": 0.001, "p": 0.006}, "isotropic_a_MHz": {"HSE06": 8.73, "DD-PBE0": 8.65, "r²SCAN": 10.0, "PBEsol": 8.5}, "core's_part_of_a_in_HSE06_MHz": -1.1, "axial_b_MHz": {"HSE06": 1.43, "DD-PBE0": 1.42, "r²SCAN": 1.54, "PBEsol": 1.41}, "principal_values_in_HSE06_MHz": [11.6, 7.36, 7.25], "axis_of_b_in_HSE06": "0.43 0.64 0.64"}, {"nucleus": "¹³C", "count": 3, "place_Å": "-1.12 1.12 -0.95", "from_the_nearest_atom_with_the_most_spin_Å": 3.11, "neighbours": "3 C at 1.48 to 1.51 Å and 1 Pd at 1.85 Å", "spin_on_each_atom": {"HSE06": 0.029, "DD-PBE0": 0.03, "r²SCAN": 0.029, "PBEsol": 0.031}, "spin_in_its_sphere_in_HSE06": {"s": 0.001, "p": 0.014}, "isotropic_a_MHz": {"HSE06": 2.87, "DD-PBE0": 2.68, "r²SCAN": 4.88, "PBEsol": 2.32}, "core's_part_of_a_in_HSE06_MHz": -3.36, "axial_b_MHz": {"HSE06": 3.59, "DD-PBE0": 3.62, "r²SCAN": 3.7, "PBEsol": 3.66}, "principal_values_in_HSE06_MHz": [10.0, -0.94, -0.5], "axis_of_b_in_HSE06": "0.69 -0.69 0.21"}, {"nucleus": "¹³C", "count": 3, "place_Å": "-2.77 2.77 -0.83", "from_the_nearest_atom_with_the_most_spin_Å": 5.44, "neighbours": "4 C at 1.52 to 1.55 Å", "spin_on_each_atom": {"HSE06": 0.007, "DD-PBE0": 0.007, "r²SCAN": 0.008, "PBEsol": 0.008}, "spin_in_its_sphere_in_HSE06": {"s": 0.001, "p": 0.004}, "isotropic_a_MHz": {"HSE06": 7.11, "DD-PBE0": 7.2, "r²SCAN": 8.27, "PBEsol": 7.65}, "core's_part_of_a_in_HSE06_MHz": -0.82, "axial_b_MHz": {"HSE06": 1.0, "DD-PBE0": 1.01, "r²SCAN": 1.06, "PBEsol": 1.06}, "principal_values_in_HSE06_MHz": [9.11, 6.18, 6.05], "axis_of_b_in_HSE06": "0.65 -0.65 0.39"}, {"nucleus": "¹³C", "count": 6, "place_Å": "2.62 -0.83 0.95", "from_the_nearest_atom_with_the_most_spin_Å": 2.55, "neighbours": "4 C at 1.54 to 1.57 Å", "spin_on_each_atom": {"HSE06": 0.009, "DD-PBE0": 0.009, "r²SCAN": 0.01, "PBEsol": 0.009}, "spin_in_its_sphere_in_HSE06": {"s": 0.001, "p": 0.006}, "isotropic_a_MHz": {"HSE06": 6.28, "DD-PBE0": 5.96, "r²SCAN": 7.25, "PBEsol": 4.9}, "core's_part_of_a_in_HSE06_MHz": -1.19, "axial_b_MHz": {"HSE06": 1.32, "DD-PBE0": 1.3, "r²SCAN": 1.37, "PBEsol": 1.22}, "principal_values_in_HSE06_MHz": [8.92, 5.2, 4.71], "axis_of_b_in_HSE06": "0.65 0.51 0.57"}], "agreement_between_methods": {"about": "Each is against HSE06. The overlap is 1 − Σ|s − s′|/Σ(|s| + |s′|) over all atoms, and is 1 where their spins are the same. The counts and the mean are over the shells above that have a principal value of 5 MHz or more in HSE06, and the mean is of the changes' sizes, in the principal value whose axis lies nearest to that of HSE06's largest.", "DD-PBE0": {"overlap_of_the_atoms'_spins": 0.99, "shells_with_the_same_sign_of_a": "8 of 8", "same_strongest_shell": true, "mean_change_in_the_largest_principal_value_percent": 3}, "r²SCAN": {"overlap_of_the_atoms'_spins": 0.98, "shells_with_the_same_sign_of_a": "8 of 8", "same_strongest_shell": true, "mean_change_in_the_largest_principal_value_percent": 12}, "PBEsol": {"overlap_of_the_atoms'_spins": 0.94, "shells_with_the_same_sign_of_a": "8 of 8", "same_strongest_shell": true, "mean_change_in_the_largest_principal_value_percent": 12}}, "host_crystal": {"space_group": "Fd-3m", "primitive_cell_Å": ["0.0000 1.7799 -1.7799", "-1.7799 -1.7799 0.0000", "0.0000 1.7799 1.7799"], "supercell_matrix": [[-3, 0, 3], [-3, 0, -3], [-3, -6, -3]], "nearest_image_Å": 10.7}, "run_times": ["a rough start in PBEsol or PBEsol+U, an HSE06 relaxation, and the couplings in HSE06 and then in the three other methods, in VASP (216 atoms): 4,522 s on 16 vCPUs (AMD EPYC)."]}